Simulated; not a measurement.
{"formula": "Ca3BN3", "space_group": "P4/mmm", "property": "elastic stiffness", "method": {"name": "r²SCAN, from the stresses under strains of about 1% with the atoms relaxed, at 0 K", "program": "dft", "known_error": "In our tests of r²SCAN on semiconductors and insulators without moments, the bulk modulus was typically 6% from the measured one (167 crystals), and the shear modulus 4%, mostly too high (57)."}, "notes": ["The constants are the independent ones, in Voigt's notation, with x along a and y in the plane of a and b.", "The first three moduli are a polycrystal's, as Hill's means of Reuss's and Voigt's bounds, and they give the sound speeds and the Debye temperature. The hydrostatic bulk modulus is a single crystal's, in the limit of zero pressure. The minimum conductivity is Cahill's estimate of what vibrations alone would carry in the same solid fully disordered, at high temperature, and isn't the crystal's.", "An elastically stable crystal can still have unstable vibrations."], "caution": "Some of these results are doubtful; see the notes after them.", "structure": {"cell": {"a": 3.547, "c": 8.108}, "sites": [["Ca", "1a", 0, 0, 0], ["Ca", "2h", 0.5, 0.5, 0.2771], ["B", "1b", 0, 0, 0.5], ["N", "1c", 0.5, 0.5, 0], ["N", "2g", 0, 0, 0.334]], "relaxed_in": "r²SCAN", "starting_structure": "a measured one from the Crystallography Open Database"}, "values": {"bulk_modulus_GPa": 87.6, "shear_modulus_GPa": 30.5, "young_modulus_GPa": 82.1, "poisson_ratio": 0.34, "elastically_stable": true, "elastic_constants_GPa": {"C11": 178, "C12": 37.3, "C13": 49.6, "C33": 160, "C44": 9.7, "C66": 61.2}, "density_g_per_cm3": 2.82, "hydrostatic_bulk_modulus_GPa": 87.6, "bulk_modulus_bounds_GPa": [87.6, 87.6], "shear_modulus_bounds_GPa": [19.7, 41.4], "universal_anisotropy_index": 5.5, "bulk_over_shear_modulus": 2.87, "young_moduli_along_x_y_z_GPa": [160, 160, 137], "linear_compressibilities_along_x_y_z_per_TPa": [3.73, 3.73, 3.95], "longitudinal_sound_speed_km_per_s": 6.75, "transverse_sound_speed_km_per_s": 3.29, "mean_sound_speed_km_per_s": 3.7, "debye_temperature_K": 451, "minimum_lattice_thermal_conductivity_W_per_m_K": 1.2}, "ground_state": {"method": "r²SCAN", "program": "dft", "energy_above_hull_meV_per_atom": 0, "magnetic_order": "none"}, "notes_on_the_results": {"notes": ["The crystal is so anisotropic that its polycrystal's shear modulus, and what follows from that, is only a rough guide.", "The remaining notes are on the crystal's structure and ground state.", "At its size, the gap in r²SCAN is typically 20 to 40% too narrow, by our tests, and can be under half the real one."]}, "run_times": {"this_property": ["r²SCAN relaxation in a fixed cell for the elastic constants, 4 runs (7 atoms, 486 k-points): from 10 s (4 steps) to 19 s (6 steps) on 16 vCPUs (AMD EPYC), summing to 52 s.", "r²SCAN relaxation in a fixed cell for the elastic constants (7 atoms, 486 k-points, 3 steps): 11 s on 4 vCPUs (Intel Xeon).", "r²SCAN single point for the elastic constants (7 atoms, 486 k-points): 7 s on 4 vCPUs (Intel Xeon).", "Together these used 15 vCPU-minutes."]}}